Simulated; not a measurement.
{"film": "Ir", "face": "Ir(111)", "precursor": "IrF6", "co_reactants": ["B2H6"], "about": "A calculated cycle of thermal atomic layer deposition (ALD), in growth on one face of the film itself, so it says nothing of nucleation on another material. Its values are calculated, and use a measurement only where they say so. The precursor and the process may never have been tried, and volatility wasn't calculated. * marks an adsorbed species, (g) a gas and (s) a solid. Formulas show which atoms are joined, and no multiple bonds.", "caveat": "In rev-vdW-DF2's tests of this slab with Cl, CO and an adatom, a finer k-mesh than the energies' moved an energy of adsorption by up to 0.02 eV (1.0%), a wider cell (where the site was the same) by 0.05 eV (2.3%), and more held layers by 0.06 eV (2.9%), where the percentages are of those energies' mean size.", "series": ["Thermal ALD on Ir(111) with B2H6, in which the metal's precursor changes", "Thermal ALD on Ir(111) from IrF6, in which the co-reactant changes", "Thermal ALD from IrF6 and B2H6, in which the film or its face changes"], "conditions": "IrF6 at 10 Pa for 2 s, then B2H6 at 100 Pa for 10 s, each followed by 5 s in vacuum. Single BH3 units are in equilibrium with larger molecules, which are taken to land as such units with no barrier.", "method": {"slab": "The slab was cut from the crystal at rev-vdW-DF2's lattice (a = 3.859 Å), and is 11.1 Å thick, with its lowest 67% of atoms held.", "dft": "Plane-wave PAW DFT in our DFT code. Each adsorbed fragment and each step was calculated alone on a slab about 11 to 14 Å wide. Learned potentials proposed poses and paths, and rev-vdW-DF2 gave the structures and the adsorbates' harmonic vibrations. r²SCAN+rVV10, optB88-vdW and RPBE are single points on those. optB88-vdW is close kin to rev-vdW-DF2, so their agreement shows little. RPBE has no dispersion, and can leave a molecule unbound on those structures, which acts as a false barrier to its landing, so its kinetics means little for bulky precursors.", "network": "The steps were listed by rule: the loss of each ligand, the scissions of small fragments, chosen transfers of H and of ligands, and the ways to volatile products. A step outside that list may be faster. A metal complex or silane that any of our cycles doses is taken only in the pose in which it lands, even where a step makes it on the face. Some have a form that is lower by 0.2 to about 2 eV, so such a step can be far too slow.", "rates": "Harmonic transition-state theory, on the adsorbates' own modes less a saddle's lowest, with those under 50 cm⁻¹ raised to that, and ideal gases with their full entropy. There's no tunnelling, and equivalent paths count once. Diffusion and a molecule's landing in its adsorbed state are assumed to have no barrier. An atom joins or leaves a solid, with no barrier, as a bare adatom. On a flat face a lone one usually lies well above the solid, so the last ligand may leave more easily at a real step or island. A metal atom can also do so with one of the face's O, as at a kink, and in a further run with one halogen. Either can give etching, which may or may not be real. Where DFT's layers of a compound film's own elements, or of Al or Zn, gather into islands, atoms also pass straight between those and the solids, which can speed etching as well as growth, though a step's values are a lone adatom's. Other atoms first have to leave theirs.", "simulation": "Our own mean-field rate equations, with 15 sites a nm² and nothing fitted to measurements, ran from the clean face for up to 100 cycles. Residues can go on building up for thousands, so even a growth that isn't marked as still changing may later fall, or stop. By-products never return, one with a metal, Si or B but no C or H leaves no faster than its vapour pressure in that functional allows (where it isn't also a reactant, and the calculated solids and 100 Pa of O2 can make it up; RPBE's is often many powers of ten above the others', and can give false etching), and the face keeps its structure. In a cycle, residues stay on top and block the face, and a solid that their chemical potentials favour is only noted. The precursor was also run by itself, on the steps that all its cycles on this face share, and once more with its metal's carbides, nitrides, oxides and phosphides free to grow and one atomic layer of the film within reach. Any carbon of its own can also become graphite, with no barrier, in a third such run, and in no other. In those three its own O, and its N except on a nitride, are crowded as its other fragments are. No other solid has a surface of its own, so the model can miss the growth of an oxide that ends a real window. The cycles ended sooner only where they repeated exactly, or were very slow to integrate. Any others are marked as still changing if their deposit varied by over 5% plus 0.005 atoms a nm² in the last 30, unless they swing. A swing's mean can depend on the time steps. Si or B that nothing takes up stays adsorbed, so its dose limits itself by assumption. Bare foreign adatoms that are under 1e-20 a site name no solid, unless the face also holds islands of them, or bare carbon chains.", "crowding": "A fragment's binding weakens as in DFT's layers of it, or of one with the same two or more atoms other than H, and steeply beyond the densest, which a small cell can make too sharp for a large ligand. Any other, and NH3, is raised by the layer's spreading pressure times its van der Waals footprint, and if it's volatile by at most its binding. Any attraction in DFT's layers is left out, unless single atoms gather into islands. A gas with a calculated vapour pressure counts as volatile above 1e-4 Pa, a sharp switch that can itself start or stop the growth. Only this cycle's own layers lend their curves, so another cycle on this face may crowd the same fragment differently. A molecule that may lie on top of the layer takes almost no room, so one that evaporates slowly can pile up past a layer. A metal complex's saddle is raised as its reactants are, and any other by the mean of its two sides. There are no hydrogen bonds between unlike species, so NH3 and H2O are hindered too much. In 5678 of our rev-vdW-DF2 calculations of a fragment or a saddle in a layer of another, made after this rule was chosen, the mean rise was 0.52 eV, and 0.80 eV by this rule, whose mean error was 0.50 eV (77% of the rises' mean size). 40% of those layers were of O, CO, Cl or F, and 75% on pure metals. A full layer can jam, since a step's products need their whole size in it, which can give a false lack of growth. Growth can be very sensitive to those sizes: making one residue 7% smaller cut one cycle's a hundredfold, and giving fragments that differ only in H their own sizes, in place of one, moved some onsets by over 200 K, in several functionals alike. The model also assumes that H crowds only H, that bare metal atoms crowd only each other, that a co-reactant's own O, N, halogen, Si, B, Al or Zn species crowd only each other (but for O beside a halide or oxide precursor), and that all the rest crowd each other. In DFT's layers those groups do crowd each other. The assumption stands in for a real layer's defects and for reactions on top of it, so the groups' amounts can add up to more than a real face holds. One further run has a single group. B with one or two H or halogens and no layer of its own is assumed to be crowded as B is, since by its footprint a full layer of B could never leave."}, "checks_against_measurements": ["This model missed our pass mark against published processes (70% of each outcome right, and temperatures within 50 K, better than guessing their median and 75% in order). So did an earlier version, whose cases guided its changes. It ran at its own doses, on flat faces, and is fitted to no case, but wasn't built blind to any. Growth counted, self-limited or not, at any temperature that the paper tried, unless one foreign solid stayed favoured. The figures are rev-vdW-DF2's. Its new cases are too few for a pass. Of 6 processes that grew the metal, it grew it in 3, but all of those are just old cases with one more dose. In 6 that grew an oxide or a nitride, it grew no metal, but nothing else either. For 7 precursors, its temperatures of decomposition were a mean 219 K from the published ones (42% of the absolute temperature; +162 K with its sign), or 120 K (23%; +40 K) if their carbon can become graphite, against 85 K for guessing their median. Many of the published ones are only upper bounds, and one is disputed. On the old cases, which are no test of the changes, it grew the metal in 19 of the 24 that did (RPBE in 4, and rev-vdW-DF2 in 2 if every adsorbate crowds every other), and wrongly in 3 of the 11 that didn't. It was off by 78 K (16%; +58 K) in 18 lowest reported temperatures of growth, against 47 K for guessing, and by 267 K (50%; +255 K) in 8 of decomposition, or 126 K (24%; +37 K) with graphite, against 86 K. Temperatures outside 50 to 650 °C count as those ends, and without graphite 9 of the 15 precursors didn't decompose below 650 °C. Most of the processes that grew the metal burn the ligands of Ru, Rh or Ir, and none confirms the model's growth from a chloride, or of a silicide or an aluminide.", "Against the tabulated enthalpies of 26 whole reactions of 12 precursors (halides, carbonyls and RuO₄), for each molecule of precursor, the mean absolute error was 1.57 eV (47% of the mean size) in rev-vdW-DF2, 1.59 (47%) in r²SCAN+rVV10, 1.94 (57%) in optB88-vdW and 1.76 (52%) in RPBE. Every one was too far uphill in every method, so the methods' spread doesn't show this error. VASP repeated three of them in all but RPBE, and was a further 0.05 to 0.36 eV uphill (2% to 13% of the error). In rev-vdW-DF2, 93 differences between them of over 0.3 eV (5.1 on average) were 15% off, and 95% had the right sign. So rev-vdW-DF2 missed our pass mark (0.5 eV and 15%). For 3 that burn two precursors' ligands, the mean absolute error was 5.53 eV (8.9% of the mean size) in rev-vdW-DF2, 4.46 (7.1%) in r²SCAN+rVV10, 5.67 (9.1%) in optB88-vdW and 4.88 (7.8%) in RPBE. So rev-vdW-DF2 missed our pass mark (the same).", "Against 15 barriers of small molecules on Ru, Rh, Ir and NiAl, derived from measurements (three are those of functionals that match molecular beams, one of them RPBE), the mean absolute error was 0.41 eV (46% of the mean size) in rev-vdW-DF2, 0.50 (55%) in r²SCAN+rVV10, 0.35 (39%) in optB88-vdW and 0.16 (18%) in RPBE. On average rev-vdW-DF2 put the 7 from the gas 0.56 eV (77%) too low, the 5 splittings on the surface 0.29 eV (31%) too low and the 3 recombinations 0.28 eV (22%) too high. In rev-vdW-DF2, 29 differences between them of over 0.2 eV (0.87 on average) were 58% off, and 86% had the right sign. So rev-vdW-DF2 missed our pass mark (0.2 eV and 25%, with differences under 50% off and 85% right in sign). RPBE met it. Trends between faces are barely tested. No measured case had a halogen, a precursor or a large ligand, or was on Mo or a silicide.", "Against 9 binding energies of H, O and small molecules on Ru, Rh and Ir, derived from measurements, the mean absolute error was 0.33 eV (29% of the mean size) in rev-vdW-DF2, 0.49 (43%) in r²SCAN+rVV10, 0.33 (29%) in optB88-vdW and 0.29 (25%) in RPBE. In rev-vdW-DF2, all of them were too strong. RPBE's error is mostly that of NH₃ and two alkanes, which it binds too weakly or not at all. In rev-vdW-DF2, 7 differences between them of over 0.2 eV (0.61 on average) were 25% off, and 100% had the right sign. So rev-vdW-DF2 missed our pass mark (0.2 eV and 25%, with differences under 50% off and 85% right in sign). Trends between faces are barely tested. No measured case had a halogen, a precursor or a large ligand, or was on Mo or a compound."], "this_network": {"fragments": 22, "steps": {"with a saddle": 22, "with an estimated top": 2, "dropped, since a fragment of theirs falls apart by itself": 4}, "layers": 4}, "how_steps_are_given": "Each functional's list is the reaction energy and the barrier (electronic, in eV), and log10 of the rate constant per second at 200, 300 and 400 °C. All are for the bare face, and count from reactants that lie apart, so crowding changes them. A rate is the constant times each reactant's coverage, and a landing's is for one site at its dose's pressure. The bonds and the prefactor are rev-vdW-DF2's, and the prefactor goes with the electronic barrier at 300 °C. The lists of fastest steps rank only scissions, chosen transfers and desorption, and not additions or most other reverse steps, which may be faster.", "cycle": {"simulation": "rev-vdW-DF2's at 350 °C", "outcome": "self-limited growth", "its last cycle's balance for each Ir atom, to two figures, without traces but with side reactions, which an endless supply of gas can make huge": "58 IrF6(g) + 15 B2H6(g) + 7 BH3(g) → Ir(s) + 57 IrF4(g) + 36 BF3(g) + 50 H2(g) + 10 HF(g)", "route": "One closed route along that cycle's net flows, for one unit of Ir. Others run beside it, so its net reaction needn't be the balance.", "net": {"reaction": "IrF6(g) + B2H6(g) → Ir(s) + 2 BF3(g) + 3 H2(g)", "electronic energy, and free energy at 200, 300 and 400 °C with each gas at 1 bar, in eV": {"rev-vdW-DF2": [-12.25, -14.32, -14.69, -15.06], "r²SCAN+rVV10": [-12.34, -14.41, -14.78, -15.15], "optB88-vdW": [-12.12, -14.19, -14.56, -14.93], "RPBE": [-11.62, -13.69, -14.06, -14.43]}, "agreement": "The functionals agree on the sign at 300 °C, where they differ by up to 0.72 eV, or 5% of its mean size.", "by_other_methods": {"about": "Enthalpy at 298 K, partly from measurement. The gases and the solid's free atoms are in each method, in Gaussians, with rev-vdW-DF2's vibrations. The atoms condense by their elements' measured enthalpies of sublimation (CRC Handbook, 2000), and a compound forms from its elements in rev-vdW-DF2. It has no spin–orbit coupling, whose lowering of a heavy atom would put deposition further downhill. No rate or simulation uses it. Against the tabulated enthalpies of 12 reductions of gaseous halides and oxides by H₂, the mean absolute error was 0.46 eV (20% of the mean size) in ωB97M-V, 0.55 (23%) in ωB97M(2) and 0.35 (15%) in CCSD(T). So ωB97M-V missed our pass mark (0.5 eV and 15%). On the 26 reactions by which the slabs' methods were checked, the mean absolute error was 0.72 eV (21% of the mean size) in ωB97M-V, 0.85 (25%) in ωB97M(2) and 0.32 (9.4%) in CCSD(T). On the 3 that burn ligands, the mean absolute error was 1.68 eV (2.7% of the mean size) in ωB97M-V, 1.68 (2.7%) in ωB97M(2) and 0.32 (2.1%) in CCSD(T) (on the 1 that gave a value). No scored case had Rh or Ir.", "enthalpy_at_25_°C_eV": {"CCSD(T)": -14.66, "ωB97M-V": -14.25, "ωB97M(2)": -13.72}}}, "doses": [{"dose": "IrF6", "sum": "IrF6(g) + 2 B* → Ir(s) + 2 BF3(g)", "steps": [{"step": "IrF6(g) → IrF6*", "rev-vdW-DF2": [-2.34, 0.0, 3.7, 3.6, 3.6], "r²SCAN+rVV10": [-2.91, 0.0, 3.7, 3.6, 3.6], "optB88-vdW": [-2.52, 0.0, 3.7, 3.6, 3.6], "RPBE": [-1.21, 0.0, 3.7, 3.6, 3.6]}, {"step": "IrF6* → IrF5* + F*", "rev-vdW-DF2": [-0.72, 0.17, 10.6, 10.9, 11.2], "r²SCAN+rVV10": [-0.82, 0.16, 10.8, 11.1, 11.3], "optB88-vdW": [-0.66, 0.18, 10.5, 10.8, 11.1], "RPBE": [-0.29, 0.47, 7.4, 8.3, 8.9], "bonds_at_the_saddle": "Ir–F 2.58 Å", "log10_prefactor": 12.4}, {"step": "IrF5* → IrF4* + F*", "note": "In DFT further bonds parted beyond its top.", "rev-vdW-DF2": [-0.33, 0.43, 8.4, 9.2, 9.8], "r²SCAN+rVV10": [-0.21, 0.5, 7.7, 8.6, 9.3], "optB88-vdW": [-0.36, 0.43, 8.4, 9.2, 9.8], "RPBE": [-0.42, 0.43, 8.4, 9.2, 9.8], "bonds_at_the_saddle": "Ir–F 2.54 Å", "log10_prefactor": 13.0}, {"step": "IrF4* → IrF3* + F*", "rev-vdW-DF2": [-0.56, 0.3, 9.2, 9.8, 10.1], "r²SCAN+rVV10": [-0.58, 0.27, 9.5, 10.0, 10.4], "optB88-vdW": [-0.51, 0.33, 8.9, 9.5, 9.9], "RPBE": [-0.63, 0.32, 8.9, 9.5, 9.9], "bonds_at_the_saddle": "Ir–F 2.14 Å", "log10_prefactor": 12.4}, {"step": "IrF3* → IrF2* + F*", "rev-vdW-DF2": [0.24, 0.56, 7.6, 8.6, 9.3], "r²SCAN+rVV10": [0.44, 0.71, 5.9, 7.2, 8.2], "optB88-vdW": [0.26, 0.57, 7.5, 8.5, 9.3], "RPBE": [0.02, 0.43, 9.0, 9.8, 10.3], "bonds_at_the_saddle": "Ir–F 2.69 Å", "log10_prefactor": 13.5}, {"step": "IrF2* → IrF* + F*", "rev-vdW-DF2": [-0.33, 0.14, 10.7, 10.9, 11.1], "r²SCAN+rVV10": [-0.38, 0.14, 10.7, 11.0, 11.2], "optB88-vdW": [-0.32, 0.13, 10.8, 11.0, 11.2], "RPBE": [-0.25, 0.22, 9.9, 10.3, 10.6], "bonds_at_the_saddle": "Ir–F 2.04 Å", "log10_prefactor": 12.2}, {"step": "IrF* → Ir* + F*", "rev-vdW-DF2": [1.38, 1.38, -1.9, 0.6, 2.4], "r²SCAN+rVV10": [1.44, 1.44, -2.5, 0.1, 2.0], "optB88-vdW": [1.34, 1.34, -1.3, 1.3, 2.9], "RPBE": [1.51, 1.51, -3.3, -0.6, 1.4], "bonds_at_the_saddle": "Ir–F 2.14 Å", "log10_prefactor": 12.8}, {"step": "B* + F* → BF*", "times": "2", "rev-vdW-DF2": [-2.14, 0.52, 7.2, 8.2, 8.9], "r²SCAN+rVV10": [-2.08, 0.53, 7.1, 8.1, 8.8], "optB88-vdW": [-2.15, 0.52, 7.2, 8.2, 8.8], "RPBE": [-2.25, 0.56, 6.8, 7.8, 8.5], "bonds_at_the_saddle": "B–F 2.76 Å", "log10_prefactor": 12.8}, {"step": "BF* + F* → BF2*", "times": "2", "rev-vdW-DF2": [-0.67, 0.29, 9.6, 10.1, 10.5], "r²SCAN+rVV10": [-0.63, 0.29, 9.5, 10.0, 10.4], "optB88-vdW": [-0.74, 0.27, 9.7, 10.3, 10.6], "RPBE": [-0.73, 0.34, 9.0, 9.6, 10.1], "bonds_at_the_saddle": "B–F 2.18 Å", "log10_prefactor": 12.6}, {"step": "BF2* + F* → BF3*", "times": "2", "rev-vdW-DF2": [-0.82, 0.0, 12.1, 12.1, 12.1], "r²SCAN+rVV10": [-0.73, 0.0, 12.4, 12.3, 12.3], "optB88-vdW": [-0.83, 0.0, 12.1, 12.1, 12.1], "RPBE": [-1.04, 0.1, 11.0, 11.1, 11.3], "bonds_at_the_saddle": "B–F 2.16 Å", "log10_prefactor": 12.1}, {"step": "BF3* → BF3(g)", "times": "2", "rev-vdW-DF2": [0.2, 0.2, 12.8, 13.0, 13.1], "r²SCAN+rVV10": [0.32, 0.32, 11.6, 12.0, 12.2], "optB88-vdW": [0.27, 0.27, 12.1, 12.4, 12.6], "RPBE": [-0.11, 0.0, 13.0, 13.1, 13.1], "log10_prefactor": 14.8}, {"step": "Ir* → Ir(s)", "reaction_energy_eV": {"rev-vdW-DF2": -1.83, "r²SCAN+rVV10": -1.93, "optB88-vdW": -1.73, "RPBE": -1.72}}]}, {"dose": "B2H6", "sum": "B2H6(g) → 3 H2(g) + 2 B*", "steps": [{"step": "B2H6(g) → 2 BH3*", "rev-vdW-DF2": [-3.53, 0.0, 5.2, 5.1, 5.1], "r²SCAN+rVV10": [-4.27, 0.0, 5.2, 5.1, 5.1], "optB88-vdW": [-3.06, 0.0, 5.2, 5.1, 5.1], "RPBE": [-2.37, 0.0, 5.2, 5.1, 5.1]}, {"step": "BH3* → BH2* + H*", "times": "2", "note": "In DFT further bonds parted beyond its top.", "rev-vdW-DF2": [0.0, 0.01, 12.9, 13.0, 13.0], "r²SCAN+rVV10": [-0.03, 0.02, 12.8, 12.9, 12.9], "optB88-vdW": [0.0, 0.0, 13.0, 13.1, 13.1], "RPBE": [0.03, 0.03, 13.0, 13.1, 13.1], "bonds_at_the_saddle": "B–H 1.39 Å", "log10_prefactor": 13.1}, {"step": "BH2* → BH* + H*", "times": "2", "rev-vdW-DF2": [-0.43, 0.01, 13.0, 13.0, 13.1], "r²SCAN+rVV10": [-0.36, 0.03, 12.8, 12.9, 12.9], "optB88-vdW": [-0.52, 0.0, 13.0, 13.1, 13.1], "RPBE": [-0.5, 0.0, 13.0, 13.1, 13.1], "bonds_at_the_saddle": "B–H 1.44 Å", "log10_prefactor": 13.2}, {"step": "BH* → B* + H*", "times": "2", "rev-vdW-DF2": [0.23, 0.4, 9.1, 9.8, 10.3], "r²SCAN+rVV10": [0.1, 0.27, 10.5, 10.9, 11.2], "optB88-vdW": [0.29, 0.48, 8.2, 9.1, 9.6], "RPBE": [0.34, 0.5, 8.1, 8.9, 9.5], "bonds_at_the_saddle": "B–H 1.73 Å", "log10_prefactor": 13.3}, {"step": "2 H* → H2*", "times": "3", "rev-vdW-DF2": [0.96, 1.01, 4.0, 6.0, 7.3], "r²SCAN+rVV10": [1.18, 1.19, 2.2, 4.4, 6.0], "optB88-vdW": [0.88, 0.95, 4.7, 6.5, 7.8], "RPBE": [0.77, 0.93, 4.9, 6.7, 7.9], "bonds_at_the_saddle": "H–H 0.76 Å", "log10_prefactor": 14.9}, {"step": "H2* → H2(g)", "times": "3", "rev-vdW-DF2": [0.05, 0.05, 11.1, 11.0, 11.0], "r²SCAN+rVV10": [0.06, 0.06, 11.0, 10.9, 10.9], "optB88-vdW": [0.06, 0.06, 11.0, 10.9, 10.9], "RPBE": [-0.02, 0.0, 11.8, 11.6, 11.5], "log10_prefactor": 11.4}]}]}, "competing_reactions": {"fastest_steps_of_each_reactant_and_ligand": {"IrF6*": [{"step": "IrF6* → IrF5* + F*", "values": "as above"}, {"step": "IrF6* + BH2* → IrF5* + BF* + 2 H*", "note": "In DFT further bonds parted beyond its top. No minimum was found for BH2F*, whose pieces stand for it.", "rev-vdW-DF2": [-3.07, 0.4, 8.4, 9.1, 9.6], "r²SCAN+rVV10": [-3.16, 0.53, 7.0, 8.0, 8.7], "optB88-vdW": [-3.04, 0.39, 8.5, 9.2, 9.7], "RPBE": [-2.69, 0.29, 9.6, 10.1, 10.5], "bonds_at_the_saddle": "Ir–F 1.95 Å, F–B 2.27 Å", "log10_prefactor": 12.6}, {"step": "IrF6* + B* → IrF5* + BF*", "note": "Its top is the highest of several saddles.", "rev-vdW-DF2": [-2.87, 0.41, 8.1, 8.8, 9.4], "r²SCAN+rVV10": [-2.9, 0.55, 6.6, 7.6, 8.3], "optB88-vdW": [-2.81, 0.4, 8.2, 8.9, 9.4], "RPBE": [-2.54, 0.29, 9.4, 9.9, 10.3], "bonds_at_the_saddle": "Ir–F 1.92 Å, F–B 2.47 Å", "log10_prefactor": 12.4}, {"step": "IrF6* → IrF6(g)", "rev-vdW-DF2": [2.34, 2.34, -8.3, -4.1, -1.2], "r²SCAN+rVV10": [2.91, 2.91, -14.4, -9.1, -5.5], "optB88-vdW": [2.52, 2.52, -10.2, -5.7, -2.6], "RPBE": [1.21, 1.21, 3.7, 5.8, 7.3], "log10_prefactor": 16.5}], "BH3*": [{"step": "BH3* → BH2* + H*", "values": "as above"}, {"step": "BH3* + F* → BH2* + HF*", "rev-vdW-DF2": [0.09, 0.49, 8.7, 9.5, 10.0], "r²SCAN+rVV10": [0.21, 0.54, 8.1, 9.0, 9.6], "optB88-vdW": [0.1, 0.53, 8.2, 9.1, 9.7], "RPBE": [-0.12, 0.54, 8.1, 9.0, 9.6], "bonds_at_the_saddle": "B–H 2.53 Å, H–F 1.33 Å", "log10_prefactor": 13.8}, {"step": "BH3* → BH3(g)", "rev-vdW-DF2": [2.78, 2.78, -13.2, -8.0, -4.4], "r²SCAN+rVV10": [3.21, 3.21, -17.8, -11.8, -7.6], "optB88-vdW": [2.49, 2.49, -10.1, -5.4, -2.2], "RPBE": [2.15, 2.15, -6.5, -2.4, 0.4], "log10_prefactor": 16.5}]}, "the_precursor_alone": {"about": "One dose and purge of the precursor on the clean face at 400 °C, in rev-vdW-DF2's simulation.", "gases_given_off_less_taken_up_per_nm2": {"IrF6(g)": -7.8, "IrF4(g)": 7.7, "IrF5(g)": 0.0058}, "left_on_each_nm2": {"F*": 16}, "one_of_its_routes": "IrF6(g) → IrF4(g) + 2 F*", "steps": [{"step": "IrF6(g) → IrF6*", "values": "as above"}, {"step": "IrF6* → IrF5* + F*", "values": "as above"}, {"step": "IrF5* → IrF4* + F*", "values": "as above"}, {"step": "IrF4* → IrF4(g)", "rev-vdW-DF2": [2.69, 2.69, -10.9, -6.0, -2.7], "r²SCAN+rVV10": [2.98, 2.98, -13.9, -8.6, -4.8], "optB88-vdW": [2.75, 2.75, -11.5, -6.6, -3.1], "RPBE": [1.31, 1.31, 3.8, 6.1, 7.7], "log10_prefactor": 17.6}]}, "by_thermodynamics": {"about": "Each reactant's most favourable overall reaction by itself or with the film, whatever its rate, among the calculated solids and this network's gases, by rev-vdW-DF2's free energy at 300 °C.", "IrF6": "none", "B2H6": {"reaction": "2 Ir(s) + B2H6(g) → 2 IrB(s) + 3 H2(g)", "electronic energy, and free energy at 200, 300 and 400 °C with each gas at 1 bar, in eV": {"rev-vdW-DF2": [-0.9, -2.27, -2.48, -2.7], "r²SCAN+rVV10": [-0.87, -2.24, -2.45, -2.67], "optB88-vdW": [-0.77, -2.14, -2.35, -2.57], "RPBE": [-0.65, -2.02, -2.23, -2.45]}, "agreement": "The functionals agree on the sign at 300 °C, where they differ by up to 0.25 eV, or 11% of its mean size."}}, "decomposition_in_the_gas": {"method": "Single points in Gaussian bases in our DFT code, on PBE0-D3(BJ) structures, for the single steps that a search with the learned potential OrbMol-v2 found likeliest. Saddles have transition-state theory's rates, and bonds that break without one a ceiling, from rejoining at every collision. The rates are for 10 Pa of the vapour in 100 Pa of N2, and are forward ones alone, so less is lost where the products rejoin. Surfaces, chains and routes of several steps aren't counted, and can be far faster. Against 5 measured rates of silanes' and aluminium alkyls' eliminations at high pressure, the rates were off by a mean factor of 18.1 in ωB97M-V, 19.8 in PBE0-D3(BJ) and 86.0 in r²SCAN-D4. As free-energy barriers, in ωB97M-V, 8 differences between them of over 0.2 eV (0.68 on average) were 29% off, and 100% had the right sign. So ωB97M-V missed our pass mark (tenfold, with differences under 50% off and 85% right in sign). No transition metal's rate was checked, nor the slowing at low pressure. These rates aren't in the simulation.", "IrF6": {"fastest_at_400_°C": "IrF6 → IrF5 + F", "log10 of a ceiling on the calculated channels' forward rate per second at 200, 300 and 400 °C": {"ωB97M-V": [-12.5, -7.4, -4.0], "PBE0-D3(BJ)": [-14.9, -9.2, -5.4], "r²SCAN-D4": [-21.1, -14.2, -9.4], "ωB97M(2)": [-13.8, -8.3, -4.7], "CCSD(T)": [-13.4, -8.0, -4.5]}}, "B2H6": {"fastest_at_400_°C": "BH3 → BH + H2", "doubts": ["These are the rates of the route through single BH3 alone, and neither the vapour's rate nor a ceiling on it: at 300 °C it's mostly oligomers, which may decompose far faster by themselves.", "The splitting of B2H6 isn't counted as decomposition. In ωB97M-V, under 0.1% of the formula units in 10 Pa are single BH3 at 100 °C, and 12.3% at 400 °C. The total lacks their reactions with each other, and the oligomers' own channels."], "log10 of the calculated channels' forward rate per second at 200, 300 and 400 °C": {"ωB97M-V": [-31.9, -23.5, -17.6], "PBE0-D3(BJ)": [-34.6, -25.7, -19.4], "r²SCAN-D4": [-33.9, -25.1, -19.0], "ωB97M(2)": [-32.9, -24.3, -18.2], "CCSD(T)": [-30.6, -22.4, -16.6]}}}}, "simulated_growth": {"about": "Simulated every 25 °C. Growth is the metal's atoms a nm² in the last cycle, and counts from 0.15. It's unlimited, as in chemical vapour deposition, if it's over 30 or if a dose of the precursor by itself still deposits over a quarter as much after 200 to 1,900 s of it, on the shared steps, which lack any traps or routes that this cycle's add. That deposit may then still be changing, by tenfold or more. What one reactant deposits otherwise is named at about that share, and etching is a net loss of the metal. Such rates assume an endless supply of gas. Self-limited growth needn't be saturated, since the cycle may clear the residues that stop a reactant by itself. A window is where growth is self-limited, the metal's share of the deposit is within 9 at.% of the film's, the precursor doesn't go on depositing with its residues, and no foreign solid is named. One is named only if it's favoured at the end of every dose (in unlimited growth, of the precursor's), among the elements and the incomplete set of compounds, nearly all binary, that were calculated. The face also has to hold over one atom a nm² of each of its foreign elements, even if only in whole ligands, so a solid may be favoured within a window too. Of several, the one that gains most for each of its atoms is named, though another may be more stable. All four functionals put every checked deposition from a halide, a carbonyl or RuO4 too far uphill, by about half of its enthalpy's mean size, so a lack of growth, or etching, may be false even where they agree.", "doubt": "IrF5 leaves as fast as its vapour pressure in the model allows at 150 °C in optB88-vdW. That rate is an upper bound, and the pressure can be several powers of ten off, so any etching, onset or end of growth there is unsure. Up to 400 °C the film is etched as IrF4 in only some functionals (375 to 400 °C in RPBE), so that may be their error. Near or below the simulated amounts of B*, DFT's layers rebuild the face or react, so their saturation is unsure, and a real face may go on reacting.", "rev-vdW-DF2": {"outcomes": {"50 to 100 °C": "no growth of Ir, with solid B favoured", "125 to 150 °C": "no growth of Ir, with solid IrB favoured", "175 to 275 °C": "no growth of Ir", "300 to 650 °C": "self-limited growth"}, "°C": [100, 150, 200, 250, 300, 350, 400], "Ir in a cycle": [0, 0.028, 0.021, 0.051, 0.21, 0.74, 2.0], "Ir from the precursor alone": [0, 0, 0, 0, 0, 0, 0], "at_275_°C_where_the_cycles_give_no_growth": {"left_on_each_nm2": {"B*": 24}, "most_limiting_step": "IrF* → Ir* + F*, in the dose and purge of IrF6. Its barrier on the bare face is 1.38 eV. Made ten times faster both ways, it raises the growth a few cycles later from 0.11 to 0.39, the most of 21 tried that pile up no residue. Over the last 20 of 200 more cycles the mean growth is 0.39 with that haste, and 0.11 without. It makes a bare adatom, which real growth may not need."}}, "r²SCAN+rVV10": {"outcomes": {"50 to 100 °C": "no growth of Ir, with solid B favoured", "125 to 175 °C": "no growth of Ir, with solid IrB favoured", "200 to 350 °C": "no growth of Ir", "375 to 650 °C": "self-limited growth"}, "°C": [100, 150, 200, 250, 300, 350, 400], "Ir in a cycle": [0, 0.0066, 0.017, 0.012, 0.025, 0.082, 0.36], "Ir from the precursor alone": [0, 0, 0, 0, 0, 0, 0], "at_350_°C_where_the_cycles_give_no_growth": {"left_on_each_nm2": {"B*": 24}, "most_limiting_step": "IrF* → Ir* + F*, in the dose and purge of IrF6. Its barrier on the bare face is 1.44 eV. Made ten times faster both ways, it raises the growth a few cycles later from 0.082 to 0.44, the most of 21 tried that pile up no residue. Over the last 20 of 200 more cycles the mean growth is 0.44 with that haste, and 0.082 without. It makes a bare adatom, which real growth may not need."}}, "optB88-vdW": {"outcomes": {"50 to 125 °C": "no growth of Ir, with solid B favoured", "150 °C": "self-limited growth, with solid IrB favoured", "175 to 275 °C": "no growth of Ir", "300 to 650 °C": "self-limited growth"}, "°C": [100, 150, 200, 250, 300, 350, 400], "Ir in a cycle": [0, 0.22, 0.021, 0.053, 0.18, 0.73, 2.5], "Ir from the precursor alone": [0, 0, 0, 0, 0, 0, 0], "at_125_°C_where_the_cycles_give_no_growth": {"left_on_each_nm2": {"B*": 13, "BF*": 10, "IrF*": 5.5}, "most_limiting_step": "IrF* → Ir* + F*, in the dose and purge of B2H6. Its barrier on the bare face is 1.34 eV. Made ten times faster both ways, it raises the growth a few cycles later from 0.025 to 0.22, the most of 16 tried that pile up no residue. Over the last 20 of 200 more cycles the mean growth is 0.22 with that haste, and 0.025 without. It makes a bare adatom, which real growth may not need."}}, "RPBE": {"outcomes": {"50 to 125 °C": "no growth of Ir, with solid IrB favoured", "150 to 300 °C": "no growth of Ir", "325 °C": "self-limited growth", "350 °C": "no growth of Ir", "375 to 650 °C": "etching"}, "°C": [100, 150, 200, 250, 300, 350, 400], "Ir in a cycle": [0, 0, 0.053, 0.034, 0.12, -0.07, -3.2], "Ir from the precursor alone": [0, 0, 0, 0, 0, -0.47, -4.4], "at_300_°C_where_the_cycles_give_no_growth": {"left_on_each_nm2": {"B*": 24}, "most_limiting_step": "IrF* → Ir* + F*, in the dose and purge of IrF6. Its barrier on the bare face is 1.51 eV. Made ten times faster both ways, it raises the growth a few cycles later from 0.12 to 0.42, the most of 23 tried that pile up no residue. Over the last 20 of 200 more cycles the mean growth is 0.42 with that haste, and 0.12 without. It makes a bare adatom, which real growth may not need."}}, "rev-vdW-DF2, if every adsorbate crowds every other": {"50 to 75 °C": "no growth of Ir, with solid IrB favoured", "100 to 200 °C": "no growth of Ir, with solid B favoured", "225 to 350 °C": "no growth of Ir", "375 to 550 °C": "self-limited growth", "575 to 650 °C": "no growth of Ir, with solid B favoured"}, "rev-vdW-DF2, if a metal atom can join or leave the film with one halogen, as at a kink": {"50 to 225 °C": "self-limited growth", "250 to 650 °C": "etching"}}, "one_simulated_cycle": {"about": "Cycle 3 of rev-vdW-DF2's simulation at 350 °C, on each nm². Only the largest amounts are given.", "doses": [{"dose": "IrF6", "gases_given_off_less_taken_up": {"IrF6(g)": -43, "IrF4(g)": 42, "BF3(g)": 24, "IrF5(g)": 0.018}, "left_after_its_purge": {"F*": 16}}, {"dose": "B2H6", "gases_given_off_less_taken_up": {"H2(g)": 37, "B2H6(g)": -11, "HF(g)": 7.5, "BH3(g)": -5.2, "BF3(g)": 2.7, "BH2F(g)": 0.022}, "left_after_its_purge": {"B*": 24}}]}, "simulated_window_up_to_400_°C": {"rev-vdW-DF2": "300 to 400 °C", "r²SCAN+rVV10": "375 to 400 °C", "optB88-vdW": "300 to 400 °C", "RPBE": "325 °C", "agreement": "All have one, but no temperature is in all of them.", "rev-vdW-DF2, if every adsorbate crowds every other": "375 to 400 °C", "rev-vdW-DF2, if a metal atom can join or leave the film with one halogen, as at a kink": "50 to 225 °C", "caveat": "Within rev-vdW-DF2's window, a long dose of the precursor by itself favours solid IrF3. It might go on decomposing on that solid, which the model can't show, so a real window may end far lower.", "solids_within_a_cycle": "At 350 °C rev-vdW-DF2 favours solid B after B2H6, by 2.83 eV an atom. The model keeps such atoms on top, for another dose to remove, so a real film may be less pure, or that solid.", "self-limited growth, without the window's other conditions": {"rev-vdW-DF2": "300 to 400 °C", "r²SCAN+rVV10": "375 to 400 °C", "optB88-vdW": "150 and 300 to 400 °C", "RPBE": "325 °C"}}}